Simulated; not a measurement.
{"formula": "KLiBeF4", "space_group": "P6_3", "property": "dielectric response", "method": {"name": "r²SCAN perturbation theory, at 0 K", "program": "dft", "known_error": "In our tests against measurements, in r²SCAN, electronic permittivities of main-group and closed-shell compounds were typically 4% too high (65 crystals), and static ones under 20 were 4% off (85, mostly measured at room temperature)."}, "notes": ["The indices and the reflectance, at normal incidence, hold well below the gap and above the vibrations, and the polarisability is by Clausius and Mossotti's relation. A single permittivity is a mean over directions, and the single index and the reflectance follow from the mean electronic permittivity. The principal indices are listed lowest first, and the birefringence is their spread.", "Tensors have x along a and y in the plane of a and b, and a Born tensor is that of the atom at its site's listed position, with a row for each direction of the field. An element's sites are numbered in the structure's order.", "The listed frequencies are harmonic, at Γ and transverse, with each degenerate set given once. Stability away from Γ wasn't calculated.", "The static permittivity is for a cell that keeps its shape, so it leaves out any part from a piezoelectric strain.", "The remaining notes are on the crystal's structure and ground state.", "The gap of a halide in r²SCAN is typically 25 to 35% too narrow, by our tests."], "values": {"static_permittivity": 4.88, "electronic_permittivity": 1.79, "ionic_permittivity": 3.08, "refractive_index": 1.34, "principal_refractive_indices": [1.338, 1.338, 1.341], "birefringence": 0.004, "reflectance_below_the_gap": 0.021, "electronic_polarisability_Å3_per_formula_unit": 4.68, "static_permittivity_tensor": [[4.92, 0, 0], [0, 4.92, 0], [0, 0, 4.8]], "electronic_permittivity_tensor": [[1.79, 0, 0], [0, 1.79, 0], [0, 0, 1.8]], "born_charges_e": [{"site": "K", "mean": 1.15, "tensor": [[1.11, -0.01, 0], [0.01, 1.11, 0], [0, 0, 1.25]]}, {"site": "Li", "mean": 0.99, "tensor": [[1.01, 0.02, 0], [-0.02, 1.01, 0], [0, 0, 0.96]]}, {"site": "Be", "mean": 1.72, "tensor": [[1.75, 0.01, 0], [-0.01, 1.75, 0], [0, 0, 1.67]]}, {"site": "F1", "mean": -0.98, "tensor": [[-0.8, 0, 0], [0, -0.8, 0], [0, 0, -1.32]]}, {"site": "F2", "mean": -0.96, "tensor": [[-1.19, -0.03, -0.16], [-0.02, -0.85, -0.03], [-0.17, -0.04, -0.85]]}], "infrared_active_frequencies_cm-1": [63, 123, 132, 219, 266, 362, 375, 499, 522, 589, 795, 818], "permittivity_that_each_adds": [0.13, 1.37, 0.69, 0.01, 0.02, 0.1, 0.12, 0.08, 0.22, 0.0, 0.12, 0.23], "other_optical_frequencies_cm-1": [56, 100, 130, 152, 178, 229, 245, 352, 375, 484, 523, 624, 820, 874], "highest_polar_longitudinal_frequency_cm-1": 905}, "structure": {"cell": {"a": 5.016, "c": 8.602}, "sites": [["K", "2a", 0, 0, 0], ["Li", "2b", "1/3", "2/3", 0.1949], ["Be", "2b", "1/3", "2/3", 0.8028], ["F", "2b", "1/3", "2/3", 0.9832], ["F", "6c", 0.0395, 0.6654, 0.7472]], "relaxed_in": "r²SCAN", "starting_structure": "a calculated one from the Materials Project"}, "ground_state": {"method": "r²SCAN", "program": "dft", "energy_above_hull_meV_per_atom": 0, "magnetic_order": "none"}, "notes_on_the_results": {"notes": ["Of the 3.08 that the ions add to the mean permittivity, 1.37 comes from the vibration at 123 cm⁻¹ (kinetic energy 69% K and 27% F) and 0.69 from that at 132 cm⁻¹ (70% K and 26% F). The lowest vibration that adds 0.1 or more is at 63 cm⁻¹ (99% F), and adds 0.13. The polar vibrations' mean frequency, weighted by what each adds and taken over inverse squares, is 136 cm⁻¹.", "The lowest optical vibration's kinetic energy is 90% F, and the highest one's 78% Be and 21% F."]}, "run_times": {"this_property": ["r²SCAN DFPT Γ-point phonons, permittivity and Born charges with their ground state (14 atoms, 75 k-points, further k-points of its own for the field's response): 21 s on 16 vCPUs (AMD EPYC)."]}}